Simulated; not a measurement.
{"formula": "KBa2P5O15", "space_group": "Pc", "property": "infrared spectrum", "method": {"name": "r²SCAN, from the harmonic vibrations at Γ and the Born charges", "program": "dft", "known_error": "In our tests of r²SCAN on 200 measured infrared and Raman lines of 41 crystals, half of the frequencies were within 1.6% and nine in ten within 7%, soft ones worst, but no intensity was compared with a measurement."}, "notes": ["By symmetry, the optical modes are 67A′ + 68A″, seen in both Raman and infrared spectra.", "Only a few kinds of bond are examined in naming a mode's motion, so it may also stretch others.", "The lines are at their harmonic, transverse frequencies. Stability away from Γ wasn't calculated. Intensities are areas, averaged over directions and for a mole of the formula as it's written. A relative one has the largest as 100. Brackets give the direction of the field that is absorbed. Only the main shares of the kinetic energy are given.", "The remaining notes are on the crystal's structure and ground state.", "The gap in r²SCAN is typically 20 to 30% too narrow, by our tests."], "caution": "Some of these results are doubtful; see the notes after them.", "structure": {"cell": {"a": 8.651, "b": 7.33, "c": 13.798, "beta": 128.36}, "sites": [["K", "2a", 0, 0.1435, 0.0025], ["Ba", "2a", 0.1784, 0.336, 0.3782], ["Ba", "2a", 0.5906, 0.3711, 0.2899], ["P", "2a", 0.091, 0.3999, 0.6072], ["P", "2a", 0.3821, 0.1611, 0.9825], ["P", "2a", 0.4149, 0.8465, 0.2823], ["P", "2a", 0.7582, 0.3464, 0.6189], ["P", "2a", 0.8024, 0.0477, 0.1854], ["O", "2a", 0.1966, 0.4483, 0.1984], ["O", "2a", 0.2381, 0.2337, 0.6443], ["O", "2a", 0.2753, 0.0048, 0.4737], ["O", "2a", 0.3237, 0.2132, 0.8508], ["O", "2a", 0.3558, 0.3296, 0.0324], ["O", "2a", 0.4159, 0.0475, 0.2714], ["O", "2a", 0.5743, 0.3544, 0.4882], ["O", "2a", 0.5945, 0.2641, 0.8328], ["O", "2a", 0.6101, 0.1166, 0.0546], ["O", "2a", 0.7609, 0.166, 0.6845], ["O", "2a", 0.8145, 0.1231, 0.2905], ["O", "2a", 0.8112, 0.5, 0.7049], ["O", "2a", 0.9367, 0.3012, 0.6159], ["O", "2a", 0.9699, 0.0834, 0.1843], ["O", "2a", 0.9908, 0.4439, 0.4748]], "relaxed_in": "r²SCAN", "starting_structure": "a measured one from the Crystallography Open Database"}, "values": {"infrared_active_lines": 135, "strongest_line_cm-1": 889, "its_intensity_km_per_mol": 1090, "total_intensity_km_per_mol": 14899, "highest_polar_longitudinal_frequency_cm-1": 1309, "lines": [{"frequency_cm-1": 48, "symmetry": "A′ (⊥ b)", "relative_intensity": 0, "raman_active": true, "kinetic_energy": "Ba 41%, O 40%"}, {"frequency_cm-1": 54, "symmetry": "A″ (∥ b)", "relative_intensity": 0, "raman_active": true, "kinetic_energy": "O 45%, Ba 37%"}, {"frequency_cm-1": 55, "symmetry": "A′ (⊥ b)", "relative_intensity": 1, "raman_active": true, "kinetic_energy": "Ba 51%, O 28%"}, {"frequency_cm-1": 59, "symmetry": "A″ (∥ b)", "relative_intensity": 0, "raman_active": true, "kinetic_energy": "O 44%, Ba 32%, P 20%"}, {"frequency_cm-1": 64, "symmetry": "A′ (⊥ b)", "relative_intensity": 0, "raman_active": true, "kinetic_energy": "O 75%"}, {"frequency_cm-1": 66, "symmetry": "A′ (⊥ b)", "relative_intensity": 0, "raman_active": true, "kinetic_energy": "K 32%, O 31%, Ba 26%"}, {"frequency_cm-1": 67, "symmetry": "A″ (∥ b)", "relative_intensity": 0, "raman_active": true, "kinetic_energy": "O 47%, Ba 37%"}, {"frequency_cm-1": 69, "symmetry": "A′ (⊥ b)", "relative_intensity": 2, "raman_active": true, "kinetic_energy": "O 35%, Ba 33%, K 18%"}, {"frequency_cm-1": 71, "symmetry": "A″ (∥ b)", "relative_intensity": 0, "raman_active": true, "kinetic_energy": "K 42%, Ba 25%, O 25%"}, {"frequency_cm-1": 75, "symmetry": "A″ (∥ b)", "relative_intensity": 0, "raman_active": true, "kinetic_energy": "Ba 46%, O 35%"}, {"frequency_cm-1": 79, "symmetry": "A′ (⊥ b)", "relative_intensity": 2, "raman_active": true, "kinetic_energy": "K 33%, Ba 30%, O 29%"}, {"frequency_cm-1": 80, "symmetry": "A″ (∥ b)", "relative_intensity": 0, "raman_active": true, "kinetic_energy": "O 43%, Ba 31%"}, {"frequency_cm-1": 86, "symmetry": "A″ (∥ b)", "relative_intensity": 0, "raman_active": true, "kinetic_energy": "O 49%, K 23%, Ba 16%"}, {"frequency_cm-1": 86, "symmetry": "A′ (⊥ b)", "relative_intensity": 0, "raman_active": true, "kinetic_energy": "K 48%, O 34%"}, {"frequency_cm-1": 86, "symmetry": "A″ (∥ b)", "relative_intensity": 0, "raman_active": true, "kinetic_energy": "O 39%, K 24%, Ba 19%"}, {"frequency_cm-1": 90, "symmetry": "A′ (⊥ b)", "relative_intensity": 1, "raman_active": true, "kinetic_energy": "O 41%, Ba 34%"}, {"frequency_cm-1": 92, "symmetry": "A″ (∥ b)", "relative_intensity": 3, "raman_active": true, "kinetic_energy": "K 57%, O 20%"}, {"frequency_cm-1": 94, "symmetry": "A′ (⊥ b)", "relative_intensity": 0, "raman_active": true, "kinetic_energy": "K 33%, Ba 32%, O 28%"}, {"frequency_cm-1": 99, "symmetry": "A″ (∥ b)", "relative_intensity": 1, "raman_active": true, "kinetic_energy": "O 51%, Ba 35%"}, {"frequency_cm-1": 102, "symmetry": "A′ (⊥ b)", "relative_intensity": 0, "raman_active": true, "kinetic_energy": "O 57%, Ba 22%, P 18%"}, {"frequency_cm-1": 103, "symmetry": "A′ (⊥ b)", "relative_intensity": 7, "raman_active": true, "kinetic_energy": "O 47%, Ba 34%, P 17%"}, {"frequency_cm-1": 105, "symmetry": "A″ (∥ b)", "relative_intensity": 2, "raman_active": true, "kinetic_energy": "Ba 47%, O 40%"}, {"frequency_cm-1": 106, "symmetry": "A″ (∥ b)", "relative_intensity": 0, "raman_active": true, "kinetic_energy": "O 48%, K 24%, Ba 17%"}, {"frequency_cm-1": 113, "symmetry": "A″ (∥ b)", "relative_intensity": 5, "raman_active": true, "kinetic_energy": "O 51%, Ba 19%, P 17%"}, {"frequency_cm-1": 116, "symmetry": "A′ (⊥ b)", "relative_intensity": 9, "raman_active": true, "kinetic_energy": "O 37%, Ba 37%"}, {"frequency_cm-1": 118, "symmetry": "A′ (⊥ b)", "relative_intensity": 1, "raman_active": true, "kinetic_energy": "O 44%, Ba 25%, K 16%"}, {"frequency_cm-1": 123, "symmetry": "A″ (∥ b)", "relative_intensity": 0, "raman_active": true, "kinetic_energy": "Ba 49%, O 40%"}, {"frequency_cm-1": 123, "symmetry": "A′ (⊥ b)", "relative_intensity": 0, "raman_active": true, "kinetic_energy": "O 68%, Ba 22%"}, {"frequency_cm-1": 127, "symmetry": "A′ (⊥ b)", "relative_intensity": 0, "raman_active": true, "kinetic_energy": "O 48%, Ba 19%, P 19%"}, {"frequency_cm-1": 128, "symmetry": "A″ (∥ b)", "relative_intensity": 0, "raman_active": true, "kinetic_energy": "O 39%, Ba 35%, K 17%"}, {"frequency_cm-1": 133, "symmetry": "A″ (∥ b)", "relative_intensity": 0, "raman_active": true, "kinetic_energy": "O 56%, P 22%, Ba 21%"}, {"frequency_cm-1": 135, "symmetry": "A″ (∥ b)", "relative_intensity": 2, "raman_active": true, "kinetic_energy": "O 47%, K 30%"}, {"frequency_cm-1": 136, "symmetry": "A′ (⊥ b)", "relative_intensity": 4, "raman_active": true, "kinetic_energy": "O 54%, K 27%"}, {"frequency_cm-1": 140, "symmetry": "A″ (∥ b)", "relative_intensity": 0, "raman_active": true, "kinetic_energy": "O 78%, P 19%"}, {"frequency_cm-1": 149, "symmetry": "A′ (⊥ b)", "relative_intensity": 0, "raman_active": true, "kinetic_energy": "O 72%, P 17%"}, {"frequency_cm-1": 150, "symmetry": "A″ (∥ b)", "relative_intensity": 3, "raman_active": true, "kinetic_energy": "O 69%, P 17%"}, {"frequency_cm-1": 157, "symmetry": "A′ (⊥ b)", "relative_intensity": 6, "raman_active": true, "kinetic_energy": "O 73%"}, {"frequency_cm-1": 160, "symmetry": "A′ (⊥ b)", "relative_intensity": 6, "raman_active": true, "kinetic_energy": "O 67%, Ba 18%"}, {"frequency_cm-1": 160, "symmetry": "A″ (∥ b)", "relative_intensity": 0, "raman_active": true, "kinetic_energy": "O 64%, Ba 21%"}, {"frequency_cm-1": 165, "symmetry": "A′ (⊥ b)", "relative_intensity": 2, "raman_active": true, "kinetic_energy": "O 67%, Ba 19%"}, {"frequency_cm-1": 167, "symmetry": "A″ (∥ b)", "relative_intensity": 9, "raman_active": true, "kinetic_energy": "O 63%, Ba 21%"}, {"frequency_cm-1": 174, "symmetry": "A″ (∥ b)", "relative_intensity": 0, "raman_active": true, "kinetic_energy": "O 77%, P 20%"}, {"frequency_cm-1": 174, "symmetry": "A′ (⊥ b)", "relative_intensity": 9, "raman_active": true, "kinetic_energy": "O 73%"}, {"frequency_cm-1": 179, "symmetry": "A′ (⊥ b)", "relative_intensity": 2, "raman_active": true, "kinetic_energy": "O 83%"}, {"frequency_cm-1": 182, "symmetry": "A″ (∥ b)", "relative_intensity": 0, "raman_active": true, "kinetic_energy": "O 86%"}, {"frequency_cm-1": 202, "symmetry": "A′ (⊥ b)", "relative_intensity": 0, "raman_active": true, "kinetic_energy": "O 77%, P 20%"}, {"frequency_cm-1": 206, "symmetry": "A″ (∥ b)", "relative_intensity": 1, "raman_active": true, "kinetic_energy": "O 77%, P 22%"}, {"frequency_cm-1": 240, "symmetry": "A′ (⊥ b)", "relative_intensity": 0, "raman_active": true, "kinetic_energy": "O 87%"}, {"frequency_cm-1": 247, "symmetry": "A″ (∥ b)", "relative_intensity": 0, "raman_active": true, "kinetic_energy": "O 87%"}, {"frequency_cm-1": 265, "symmetry": "A′ (⊥ b)", "relative_intensity": 0, "raman_active": true, "kinetic_energy": "O 90%"}, {"frequency_cm-1": 265, "symmetry": "A″ (∥ b)", "relative_intensity": 0, "raman_active": true, "kinetic_energy": "O 91%"}, {"frequency_cm-1": 268, "symmetry": "A″ (∥ b)", "relative_intensity": 0, "raman_active": true, "kinetic_energy": "O 82%, P 17%"}, {"frequency_cm-1": 273, "symmetry": "A′ (⊥ b)", "relative_intensity": 0, "raman_active": true, "kinetic_energy": "O 84%, P 15%"}, {"frequency_cm-1": 294, "symmetry": "A″ (∥ b)", "relative_intensity": 0, "raman_active": true, "kinetic_energy": "O 85%"}, {"frequency_cm-1": 298, "symmetry": "A′ (⊥ b)", "relative_intensity": 0, "raman_active": true, "kinetic_energy": "O 86%"}, {"frequency_cm-1": 305, "symmetry": "A″ (∥ b)", "relative_intensity": 0, "raman_active": true, "kinetic_energy": "O 93%"}, {"frequency_cm-1": 314, "symmetry": "A′ (⊥ b)", "relative_intensity": 0, "raman_active": true, "kinetic_energy": "O 90%"}, {"frequency_cm-1": 325, "symmetry": "A′ (⊥ b)", "relative_intensity": 0, "raman_active": true, "kinetic_energy": "O 86%"}, {"frequency_cm-1": 327, "symmetry": "A″ (∥ b)", "relative_intensity": 0, "raman_active": true, "kinetic_energy": "O 91%"}, {"frequency_cm-1": 328, "symmetry": "A′ (⊥ b)", "relative_intensity": 1, "raman_active": true, "kinetic_energy": "O 90%"}, {"frequency_cm-1": 336, "symmetry": "A″ (∥ b)", "relative_intensity": 0, "raman_active": true, "kinetic_energy": "O 84%, P 16%"}, {"frequency_cm-1": 343, "symmetry": "A″ (∥ b)", "relative_intensity": 0, "raman_active": true, "kinetic_energy": "O 85%"}, {"frequency_cm-1": 356, "symmetry": "A′ (⊥ b)", "relative_intensity": 4, "raman_active": true, "kinetic_energy": "O 86%"}, {"frequency_cm-1": 359, "symmetry": "A″ (∥ b)", "relative_intensity": 0, "raman_active": true, "kinetic_energy": "O 85%"}, {"frequency_cm-1": 365, "symmetry": "A′ (⊥ b)", "relative_intensity": 0, "raman_active": true, "kinetic_energy": "O 82%, P 17%"}, {"frequency_cm-1": 373, "symmetry": "A′ (⊥ b)", "relative_intensity": 2, "raman_active": true, "kinetic_energy": "O 91%"}, {"frequency_cm-1": 390, "symmetry": "A″ (∥ b)", "relative_intensity": 0, "raman_active": true, "kinetic_energy": "O 89%"}, {"frequency_cm-1": 410, "symmetry": "A″ (∥ b)", "relative_intensity": 1, "raman_active": true, "kinetic_energy": "O 86%"}, {"frequency_cm-1": 421, "symmetry": "A′ (⊥ b)", "relative_intensity": 13, "raman_active": true, "kinetic_energy": "O 89%"}, {"frequency_cm-1": 430, "symmetry": "A′ (⊥ b)", "relative_intensity": 14, "raman_active": true, "kinetic_energy": "O 87%"}, {"frequency_cm-1": 430, "symmetry": "A″ (∥ b)", "relative_intensity": 7, "raman_active": true, "kinetic_energy": "O 89%"}, {"frequency_cm-1": 438, "symmetry": "A′ (⊥ b)", "relative_intensity": 0, "raman_active": true, "kinetic_energy": "O 76%, P 24%"}, {"frequency_cm-1": 447, "symmetry": "A″ (∥ b)", "relative_intensity": 8, "raman_active": true, "kinetic_energy": "O 87%"}, {"frequency_cm-1": 454, "symmetry": "A″ (∥ b)", "relative_intensity": 2, "raman_active": true, "kinetic_energy": "O 81%, P 19%"}, {"frequency_cm-1": 455, "symmetry": "A′ (⊥ b)", "relative_intensity": 6, "raman_active": true, "kinetic_energy": "O 80%, P 20%"}, {"frequency_cm-1": 466, "symmetry": "A′ (⊥ b)", "relative_intensity": 24, "raman_active": true, "kinetic_energy": "O 75%, P 25%"}, {"frequency_cm-1": 468, "symmetry": "A″ (∥ b)", "relative_intensity": 3, "raman_active": true, "kinetic_energy": "O 79%, P 21%"}, {"frequency_cm-1": 470, "symmetry": "A′ (⊥ b)", "relative_intensity": 3, "raman_active": true, "kinetic_energy": "O 83%, P 17%"}, {"frequency_cm-1": 483, "symmetry": "A″ (∥ b)", "relative_intensity": 17, "raman_active": true, "kinetic_energy": "O 66%, P 34%"}, {"frequency_cm-1": 485, "symmetry": "A′ (⊥ b)", "relative_intensity": 12, "raman_active": true, "kinetic_energy": "O 64%, P 36%"}, {"frequency_cm-1": 487, "symmetry": "A″ (∥ b)", "relative_intensity": 0, "raman_active": true, "kinetic_energy": "O 77%, P 23%"}, {"frequency_cm-1": 498, "symmetry": "A′ (⊥ b)", "relative_intensity": 15, "raman_active": true, "kinetic_energy": "O 70%, P 30%"}, {"frequency_cm-1": 498, "symmetry": "A″ (∥ b)", "relative_intensity": 1, "raman_active": true, "kinetic_energy": "O 77%, P 23%"}, {"frequency_cm-1": 502, "symmetry": "A′ (⊥ b)", "relative_intensity": 10, "raman_active": true, "kinetic_energy": "O 68%, P 32%"}, {"frequency_cm-1": 516, "symmetry": "A″ (∥ b)", "relative_intensity": 0, "raman_active": true, "kinetic_energy": "O 71%, P 29%"}, {"frequency_cm-1": 518, "symmetry": "A′ (⊥ b)", "relative_intensity": 1, "raman_active": true, "kinetic_energy": "O 80%, P 20%"}, {"frequency_cm-1": 527, "symmetry": "A″ (∥ b)", "relative_intensity": 0, "raman_active": true, "kinetic_energy": "O 69%, P 30%"}, {"frequency_cm-1": 533, "symmetry": "A′ (⊥ b)", "relative_intensity": 20, "raman_active": true, "kinetic_energy": "O 72%, P 28%"}, {"frequency_cm-1": 536, "symmetry": "A″ (∥ b)", "relative_intensity": 5, "raman_active": true, "kinetic_energy": "O 73%, P 27%"}, {"frequency_cm-1": 540, "symmetry": "A″ (∥ b)", "relative_intensity": 32, "raman_active": true, "kinetic_energy": "O 73%, P 27%"}, {"frequency_cm-1": 540, "symmetry": "A′ (⊥ b)", "relative_intensity": 41, "raman_active": true, "kinetic_energy": "O 73%, P 27%"}, {"frequency_cm-1": 555, "symmetry": "A′ (⊥ b)", "relative_intensity": 15, "raman_active": true, "kinetic_energy": "O 75%, P 25%"}, {"frequency_cm-1": 561, "symmetry": "A″ (∥ b)", "relative_intensity": 0, "raman_active": true, "kinetic_energy": "O 74%, P 26%"}, {"frequency_cm-1": 579, "symmetry": "A′ (⊥ b)", "relative_intensity": 11, "raman_active": true, "kinetic_energy": "O 69%, P 31%"}, {"frequency_cm-1": 584, "symmetry": "A″ (∥ b)", "relative_intensity": 2, "raman_active": true, "kinetic_energy": "O 68%, P 31%"}, {"frequency_cm-1": 654, "symmetry": "A″ (∥ b)", "relative_intensity": 1, "raman_active": true, "kinetic_energy": "O 51%, P 49%"}, {"frequency_cm-1": 655, "symmetry": "A′ (⊥ b)", "relative_intensity": 2, "raman_active": true, "kinetic_energy": "O 55%, P 45%"}, {"frequency_cm-1": 680, "symmetry": "A″ (∥ b)", "relative_intensity": 0, "raman_active": true, "kinetic_energy": "O 59%, P 41%"}, {"frequency_cm-1": 687, "symmetry": "A′ (⊥ b)", "relative_intensity": 5, "raman_active": true, "kinetic_energy": "P 53%, O 47%"}, {"frequency_cm-1": 703, "symmetry": "A′ (⊥ b)", "relative_intensity": 24, "raman_active": true, "kinetic_energy": "O 53%, P 47%"}, {"frequency_cm-1": 728, "symmetry": "A″ (∥ b)", "relative_intensity": 4, "raman_active": true, "kinetic_energy": "P 57%, O 43%"}, {"frequency_cm-1": 740, "symmetry": "A″ (∥ b)", "relative_intensity": 1, "raman_active": true, "kinetic_energy": "P 57%, O 43%"}, {"frequency_cm-1": 760, "symmetry": "A′ (⊥ b)", "relative_intensity": 12, "raman_active": true, "kinetic_energy": "P 60%, O 40%", "motion": "stretches P–O"}, {"frequency_cm-1": 768, "symmetry": "A′ (⊥ b)", "relative_intensity": 4, "raman_active": true, "kinetic_energy": "P 67%, O 33%", "motion": "stretches P–O"}, {"frequency_cm-1": 777, "symmetry": "A″ (∥ b)", "relative_intensity": 2, "raman_active": true, "kinetic_energy": "P 65%, O 35%", "motion": "stretches P–O"}, {"frequency_cm-1": 889, "symmetry": "A′ (⊥ b)", "relative_intensity": 100, "raman_active": true, "kinetic_energy": "O 84%, P 16%", "motion": "stretches P–O"}, {"frequency_cm-1": 906, "symmetry": "A″ (∥ b)", "relative_intensity": 11, "raman_active": true, "kinetic_energy": "O 81%, P 19%", "motion": "stretches P–O"}, {"frequency_cm-1": 945, "symmetry": "A″ (∥ b)", "relative_intensity": 59, "raman_active": true, "kinetic_energy": "O 85%, P 15%", "motion": "stretches P–O"}, {"frequency_cm-1": 965, "symmetry": "A′ (⊥ b)", "relative_intensity": 36, "raman_active": true, "kinetic_energy": "O 81%, P 19%", "motion": "stretches P–O"}, {"frequency_cm-1": 981, "symmetry": "A′ (⊥ b)", "relative_intensity": 96, "raman_active": true, "kinetic_energy": "O 83%, P 17%", "motion": "stretches P–O"}, {"frequency_cm-1": 1009, "symmetry": "A″ (∥ b)", "relative_intensity": 65, "raman_active": true, "kinetic_energy": "O 83%, P 17%", "motion": "stretches P–O"}, {"frequency_cm-1": 1044, "symmetry": "A′ (⊥ b)", "relative_intensity": 15, "raman_active": true, "kinetic_energy": "O 88%", "motion": "stretches P–O"}, {"frequency_cm-1": 1056, "symmetry": "A″ (∥ b)", "relative_intensity": 2, "raman_active": true, "kinetic_energy": "O 88%", "motion": "stretches P–O"}, {"frequency_cm-1": 1064, "symmetry": "A″ (∥ b)", "relative_intensity": 10, "raman_active": true, "kinetic_energy": "O 90%", "motion": "stretches P–O"}, {"frequency_cm-1": 1068, "symmetry": "A′ (⊥ b)", "relative_intensity": 40, "raman_active": true, "kinetic_energy": "O 95%", "motion": "stretches P–O"}, {"frequency_cm-1": 1073, "symmetry": "A′ (⊥ b)", "relative_intensity": 16, "raman_active": true, "kinetic_energy": "O 72%, P 28%", "motion": "stretches P–O"}, {"frequency_cm-1": 1079, "symmetry": "A′ (⊥ b)", "relative_intensity": 78, "raman_active": true, "kinetic_energy": "O 73%, P 27%", "motion": "stretches P–O"}, {"frequency_cm-1": 1086, "symmetry": "A″ (∥ b)", "relative_intensity": 1, "raman_active": true, "kinetic_energy": "O 71%, P 29%", "motion": "stretches P–O"}, {"frequency_cm-1": 1094, "symmetry": "A″ (∥ b)", "relative_intensity": 11, "raman_active": true, "kinetic_energy": "O 73%, P 27%", "motion": "stretches P–O"}, {"frequency_cm-1": 1101, "symmetry": "A″ (∥ b)", "relative_intensity": 28, "raman_active": true, "kinetic_energy": "O 78%, P 22%", "motion": "stretches P–O"}, {"frequency_cm-1": 1115, "symmetry": "A′ (⊥ b)", "relative_intensity": 22, "raman_active": true, "kinetic_energy": "O 74%, P 26%", "motion": "stretches P–O"}, {"frequency_cm-1": 1126, "symmetry": "A′ (⊥ b)", "relative_intensity": 7, "raman_active": true, "kinetic_energy": "O 74%, P 26%", "motion": "stretches P–O"}, {"frequency_cm-1": 1143, "symmetry": "A″ (∥ b)", "relative_intensity": 6, "raman_active": true, "kinetic_energy": "O 70%, P 30%", "motion": "stretches P–O"}, {"frequency_cm-1": 1146, "symmetry": "A″ (∥ b)", "relative_intensity": 8, "raman_active": true, "kinetic_energy": "O 70%, P 30%", "motion": "stretches P–O"}, {"frequency_cm-1": 1156, "symmetry": "A′ (⊥ b)", "relative_intensity": 2, "raman_active": true, "kinetic_energy": "O 69%, P 31%", "motion": "stretches P–O"}, {"frequency_cm-1": 1227, "symmetry": "A′ (⊥ b)", "relative_intensity": 92, "raman_active": true, "kinetic_energy": "O 54%, P 46%", "motion": "stretches P–O"}, {"frequency_cm-1": 1230, "symmetry": "A″ (∥ b)", "relative_intensity": 0, "raman_active": true, "kinetic_energy": "O 54%, P 46%", "motion": "stretches P–O"}, {"frequency_cm-1": 1232, "symmetry": "A″ (∥ b)", "relative_intensity": 64, "raman_active": true, "kinetic_energy": "O 56%, P 44%", "motion": "stretches P–O"}, {"frequency_cm-1": 1233, "symmetry": "A′ (⊥ b)", "relative_intensity": 5, "raman_active": true, "kinetic_energy": "O 56%, P 44%", "motion": "stretches P–O"}, {"frequency_cm-1": 1248, "symmetry": "A′ (⊥ b)", "relative_intensity": 42, "raman_active": true, "kinetic_energy": "O 54%, P 46%", "motion": "stretches P–O"}, {"frequency_cm-1": 1258, "symmetry": "A′ (⊥ b)", "relative_intensity": 46, "raman_active": true, "kinetic_energy": "O 55%, P 45%", "motion": "stretches P–O"}, {"frequency_cm-1": 1259, "symmetry": "A″ (∥ b)", "relative_intensity": 25, "raman_active": true, "kinetic_energy": "O 55%, P 45%", "motion": "stretches P–O"}, {"frequency_cm-1": 1270, "symmetry": "A′ (⊥ b)", "relative_intensity": 10, "raman_active": true, "kinetic_energy": "O 54%, P 46%", "motion": "stretches P–O"}, {"frequency_cm-1": 1274, "symmetry": "A″ (∥ b)", "relative_intensity": 49, "raman_active": true, "kinetic_energy": "O 54%, P 46%", "motion": "stretches P–O"}, {"frequency_cm-1": 1288, "symmetry": "A″ (∥ b)", "relative_intensity": 6, "raman_active": true, "kinetic_energy": "O 54%, P 46%", "motion": "stretches P–O"}]}, "ground_state": {"method": "r²SCAN", "program": "dft", "energy_above_hull_meV_per_atom": 6, "magnetic_order": "none"}, "notes_on_the_results": {"notes": ["The second strongest line, at 981 cm⁻¹, is 96% as strong as the strongest, so a small error could make them change places.", "The Born charges, as means over directions and each element's atoms, are 1.23 for K, 2.71 for Ba, 3.48 for P and −1.61 for O. A line's dipole needn't follow from the mean Born charges, since their principal values run from −3.41 to −0.90 for O."]}, "run_times": {"this_property": ["r²SCAN DFPT Γ-point phonons, permittivity and Born charges with their ground state (46 atoms, 18 k-points, further k-points of its own for the field's response): 4.6 min on 16 vCPUs (AMD EPYC)."]}}